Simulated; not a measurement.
{"step": "Si–Si + NH₃ → Si–NH₂ + H–Si", "site": "one of the stack's own Si–Si bonds", "place": "0.7 Å into the Si₀.₂₅Ge₀.₇₅ from interface 2, relaxed Si₀.₂₅Ge₀.₇₅(001) under SiO₂", "stack": "SiO₂ on relaxed Si₀.₂₅Ge₀.₇₅(001)", "series": ["the reactions of one bond (at Si2–Si7, one of the stack's own Si–Si bonds) in a stack of SiO₂ on relaxed Si₀.₂₅Ge₀.₇₅(001), by the reagent"], "model": "The clean cell has 212 atoms and is 11.2 × 11.2 Å in the plane. It repeats 18 Å of Si₀.₂₅Ge₀.₇₅ and 12 Å of amorphous SiO₂, with no vacuum. In the plane the Si₀.₂₅Ge₀.₇₅ has r²SCAN's lattice constant (a = 5.611 Å). The alloy is ordered, but its atoms that bond to the film's anions are all Si, and those that bear H are Ge. Its band edges are those of a 16-atom cell of another order, which in r²SCAN lay within 0.06 eV (about 10% of the gap) of the mean of six random 64-atom ones. The film is one small, fully bonded network of about 2.2 g/cm³, which stands in for the glass. The channel's atoms with one, two and three bonds to O number 5, 2 and 1 at interface 1, and 4, 3 and 2 at interface 2. The cell has the bonds of a model of SiO₂ on relaxed Si₀.₅Ge₀.₅(001). That is one of 48 networks that were annealed by switching bonds under a model of springs, with four H atoms on chosen sorts of site. The learned potential PET-MAD relaxed the lowest, and r²SCAN chose among eight for a low energy, a clean gap, a small field in the channel and a usual density. The cell was aged until 47 anneals and pushes with PET-MAD proposed nothing that r²SCAN put 0.01 eV lower. r²SCAN then relaxed its atoms and its period. A real interface has many local structures, and this is only one. The alloy's order has two planes of pure Ge and two of half Ge in turn, which a trend with depth will follow.", "method": "Plane-wave PAW DFT in our DFT code, with waves that fade out about a cutoff of 510 eV and end at 561, the one k-point (¼, ¼, ¼) and 0.01 eV of Gaussian smearing. A model of springs sketched routes for this step, with its possible partners and the sides from which they meet. PET-MAD and another learned potential followed those, and proposed 6 routes. The meta-GGA r²SCAN took a single point at each one's top, and relaxed the ends of the lowest 5, with all atoms free in a fixed lattice. It ran a climbing-image nudged elastic band of five inner images on 2 of them, and the one with about the lowest top is given, with a preference for the named bonds and for low ends. The screened hybrid HSE06 then relaxed that route's ends and band again. The values in the double range-separated hybrid HISS are single points on HSE06's structures. The values in r²SCAN+rVV10 and the GGA RPBE are single points on r²SCAN's structures. The periodic images of each stage's fitted dipole are removed by this study's own model of layered dielectrics. Every functional's start, top and end were solved with a search for lower electronic states. This is one step at one site of one model, and another mechanism can be lower. The energies have no vibrations, tunnelling or temperature.", "known_errors": "Against 10 measured activation energies of H₂'s reaction with dangling bonds and of the H's loss, with zero-point terms, HSE06 was 0.35 eV off on average (16% of their size). That missed our marks, but beat predicting no change between like cases. The others' mean misses were: HISS 0.36 eV (17%), r²SCAN 0.39 eV (18%). At the Si and Ge of a channel, its barriers counted from H₂ in the gas were on average 0.33 eV too low (21%), and its energies to free an H atom 0.48 eV too high (18%). Some of the measured barriers count from H₂ dissolved in the oxide, which could move that first error by 0.1 eV (6%) either way. Those are all in Si, SiGe, SiC or SiO₂, and no other material's, passivant's or step's energy was checked. In 162 cases drawn at random, a wider search from another seed found a top over 0.1 eV lower in r²SCAN for 11, by up to 1.05 eV (65% of its barrier). In 124 cases, VASP's r²SCAN barrier on the same structures differed by 0.01 eV on average (0.9%).", "notes": ["In HSE06 and r²SCAN the program warned that an end may lie above its minimum, which would make the barrier from it too low.", "In HSE06 the path passes a well of at least 0.30 eV, so it is more than one step, and only one of its tops was climbed.", "In HSE06 the path dips at least 0.30 eV under its start on that side of the top, so the barrier from that dip is higher.", "In r²SCAN the path dips at least 0.19 eV under its start on that side of the top, so the barrier from that dip is higher."], "conventions": "The reaction energy is the end's less the start's. Each is this route's own local minimum, with the reactants or the products side by side, and their lowest form can lie well under it. Atoms keep their numbers in the clean stack, but for added ones and the site's own H, which follow those, and z runs across the layers. Each near atom is given in one periodic image, so a bond may cross the cell's edge. An IAO charge is an atom's charge in our DFT code's intrinsic atomic orbitals.", "bonds_in_HSE06": {"broken": ["Si2–Si7", "N213–H216"], "formed": ["Si2–H216", "Si7–N213"]}, "barrier_eV": {"HSE06": 1.93, "HISS": 2.12, "r²SCAN": 1.85, "r²SCAN+rVV10": 1.84, "RPBE": 1.76}, "reverse_barrier_eV": {"HSE06": 2.13, "HISS": 2.38, "r²SCAN": 2.11, "r²SCAN+rVV10": 2.1, "RPBE": 1.99}, "reaction_energy_eV": {"HSE06": -0.2, "HISS": -0.26, "r²SCAN": -0.26, "r²SCAN+rVV10": -0.26, "RPBE": -0.23}, "eV over the neutral site alone and NH₃ in the gas": {"start": {"HSE06": 0.77, "HISS": 0.66, "r²SCAN": 0.49, "r²SCAN+rVV10": 0.24, "RPBE": 1.34}, "top": {"HSE06": 2.7, "HISS": 2.78, "r²SCAN": 2.34, "r²SCAN+rVV10": 2.08, "RPBE": 3.11}, "end": {"HSE06": 0.57, "HISS": 0.4, "r²SCAN": 0.23, "r²SCAN+rVV10": -0.02, "RPBE": 1.12}}, "agreement_of_the_functionals": {"spread_of_the_barrier": "0.36 eV, or 19% of HSE06's barrier", "all_give_the_reaction_energy_one_sign": true}, "paths": {"HSE06": {"distance_along_it_angstrom": [0.0, 1.2, 2.68, 4.64, 6.19, 8.4, 10.46], "uncorrected_energy_eV": [0.0, -0.16, -0.3, 1.93, 0.57, 0.15, -0.21], "lengths_angstrom": {"Si2–Si7": [2.43, 2.4, 2.42, 2.91, 3.3, 3.45, 3.68], "Si2–H216": [3.28, 2.96, 2.84, 1.71, 1.57, 1.55, 1.5], "Si7–N213": [3.57, 2.64, 2.02, 1.8, 1.69, 1.69, 1.69], "N213–H216": [1.01, 1.01, 1.01, 1.45, 2.64, 3.12, 3.58]}}, "r²SCAN": {"distance_along_it_angstrom": [0.0, 1.41, 2.54, 4.22, 5.87, 8.13, 10.0], "uncorrected_energy_eV": [0.0, -0.15, -0.19, 1.85, 0.47, 0.03, -0.26], "lengths_angstrom": {"Si2–Si7": [2.44, 2.41, 2.43, 2.9, 3.32, 3.47, 3.69], "Si2–H216": [3.2, 2.89, 2.72, 1.72, 1.58, 1.55, 1.51], "Si7–N213": [3.53, 2.43, 2.05, 1.81, 1.7, 1.7, 1.7], "N213–H216": [1.01, 1.01, 1.01, 1.45, 2.65, 3.15, 3.57]}}}, "hydrogen's_vibrations_in_r²SCAN": {"moving_atoms_with_all_others_held": ["H216"], "harmonic_modes_per_cm": {"start": [756, 1240, 3455], "top": ["1172i", 985, 1518], "end": [629, 837, 1961]}, "zero_point_energy_to_add_eV": {"barrier": {"H": -0.183, "D": -0.129}, "reverse_barrier": {"H": -0.057, "D": -0.04}, "reaction_energy": {"H": -0.126, "D": -0.089}}}, "rates": {"about": "Estimates as (kT/h) exp(−barrier/kT), with any zero-point term above, and with no entropy or tunnelling. They are for atoms that already lie as at that end, so the supply of a reactant isn't in them. A barrier under 0.15 eV has none, nor has a path with no top between its ends, or an end that is held or that lies over a dip. The isotope ratio is from the harmonic partition functions of the modes above. An error of 0.1 eV is a factor of 18 at 125 °C, and of 6 at 400 °C.", "reverse at 125 °C": {"log10_per_second": {"HSE06": -13.3, "HISS": -16.5, "r²SCAN": -13.1, "r²SCAN+rVV10": -12.9, "RPBE": -11.5}, "spread_in_decades": 5.0, "rate_over_that_with_D_for_every_moving_H": 1.8}, "reverse at 400 °C": {"log10_per_second": {"HSE06": -2.4, "HISS": -4.2, "r²SCAN": -2.2, "r²SCAN+rVV10": -2.1, "RPBE": -1.3}, "spread_in_decades": 2.9, "rate_over_that_with_D_for_every_moving_H": 1.6}}, "electrons_in_HSE06": {"gap of Si₀.₂₅Ge₀.₇₅, eV": 0.83, "start": {"iao_charges": {"N213": -0.82, "H214": 0.29, "H215": 0.28, "H216": 0.29, "Si2": 0.57, "Si7": 0.49}}, "top": {"iao_charges": {"N213": -0.87, "H214": 0.3, "H215": 0.3, "H216": 0.11, "Si2": 0.52, "Si7": 0.91}}, "end": {"iao_charges": {"N213": -0.89, "H214": 0.31, "H215": 0.3, "H216": -0.17, "Si2": 0.73, "Si7": 0.96}}}, "ends_in_HSE06": {"start": [{"atom": "N213", "bonds_angstrom": {"H215": 1.003, "H214": 1.008, "H216": 1.009}, "bond_angles_degrees": [107.5, 108.4, 109.1]}, {"atom": "H214", "bonds_angstrom": {"N213": 1.008}}, {"atom": "H215", "bonds_angstrom": {"N213": 1.003}}, {"atom": "H216", "bonds_angstrom": {"N213": 1.009}}, {"atom": "Si2", "bonds_angstrom": {"O168": 1.657, "Ge13": 2.417, "Si7": 2.432, "Ge12": 2.441}, "bond_angles_degrees": [101.6, 108.1, 110.1, 110.1, 110.5, 115.6]}, {"atom": "Si7", "bonds_angstrom": {"O180": 1.687, "Ge16": 2.362, "Si15": 2.374, "Si2": 2.432}, "bond_angles_degrees": [99.5, 104.9, 105.6, 107.0, 112.7, 127.1]}], "end": [{"atom": "N213", "bonds_angstrom": {"H215": 1.002, "H214": 1.005, "Si7": 1.69}, "bond_angles_degrees": [112.1, 118.2, 126.2]}, {"atom": "H214", "bonds_angstrom": {"N213": 1.005}}, {"atom": "H215", "bonds_angstrom": {"N213": 1.002}}, {"atom": "H216", "bonds_angstrom": {"Si2": 1.504}}, {"atom": "Si2", "bonds_angstrom": {"H216": 1.504, "O168": 1.643, "Ge13": 2.389, "Ge12": 2.401}, "bond_angles_degrees": [94.9, 101.5, 106.8, 113.1, 116.3, 119.8]}, {"atom": "Si7", "bonds_angstrom": {"O180": 1.658, "N213": 1.69, "Si15": 2.382, "Ge16": 2.406}, "bond_angles_degrees": [92.6, 94.1, 97.9, 98.2, 138.5, 147.0]}]}, "near_atoms_in_HSE06_angstrom": {"start": {"H216": [-1.57, 0.67, -1.64], "N213": [-1.0, 1.47, -1.42], "Si2": [-0.32, -1.46, 0.52], "Si7": [1.59, 0.04, 0.59], "H214": [-0.03, 1.18, -1.49], "H215": [-1.18, 1.76, -0.48], "O168": [-0.6, -1.87, -1.06], "O180": [2.34, -0.13, -0.92], "Ge12": [-2.21, -0.48, 1.71], "Si15": [0.85, 2.06, 1.59], "O194": [-0.03, -0.34, -3.1], "Si138": [0.14, -1.83, -2.5], "H109": [-2.76, 2.36, 0.06], "O111": [0.41, 3.05, 0.36], "Ge20": [-0.79, 0.95, 3.12], "Ge3": [-3.58, 1.13, 0.45], "Si126": [2.93, -1.51, -1.58], "Ge16": [3.21, -0.61, 2.18], "Ge13": [0.53, -3.37, 1.74], "O210": [0.12, 2.22, -3.89], "Si125": [0.1, 0.66, -4.36], "Ge21": [1.88, -2.15, 3.42], "O157": [3.51, -2.46, -0.39], "O191": [-0.08, 4.22, -2.02], "Si4": [-0.04, 4.43, -0.39], "Si118": [-0.64, 3.6, -3.44], "O211": [-4.56, -0.81, -2.34], "O177": [-2.25, 3.52, -3.32], "O110": [-1.5, 4.75, 0.27], "Ge5": [1.56, -5.11, 0.32], "O207": [4.33, 3.46, -0.72], "O172": [5.16, 1.23, -1.78], "Si136": [5.13, 2.83, -1.96], "Ge14": [3.21, 5.11, 1.86], "O170": [4.41, 3.34, -3.3], "Si8": [4.94, 4.05, 0.68]}, "top, those over 0.1 Å from the start": {"H216": [0.0, 0.0, 0.0], "N213": [0.42, 1.09, -0.85], "Si2": [-0.41, -1.58, 0.51], "Si7": [1.65, 0.46, 0.29], "H214": [0.36, 0.79, -1.81], "H215": [-0.1, 1.93, -0.66], "O168": [-0.66, -2.06, -1.07], "O180": [2.58, -0.12, -0.98], "Si15": [0.8, 2.2, 1.74], "O194": [-0.2, -0.42, -3.08], "H109": [-2.44, 2.13, -0.19], "O111": [0.08, 3.26, 0.69], "Ge3": [-3.45, 1.11, 0.32], "Ge16": [3.16, -0.48, 1.99], "O210": [0.02, 2.12, -3.77], "Si125": [0.01, 0.59, -4.33], "Ge21": [1.94, -2.03, 3.36], "O157": [3.59, -2.5, -0.45], "O191": [-0.11, 4.1, -1.93], "Si4": [-0.11, 4.52, -0.32], "O177": [-2.26, 3.45, -3.23], "O110": [-1.6, 5.02, 0.15]}, "end, those over 0.1 Å from the start": {"H216": [0.36, -0.59, 0.59], "N213": [2.33, 2.05, -0.82], "Si2": [-0.61, -1.73, 0.52], "Si7": [2.09, 0.76, 0.24], "H214": [2.8, 1.88, -1.69], "H215": [2.34, 3.02, -0.57], "O168": [-0.8, -2.09, -1.08], "O180": [2.24, -0.39, -0.95], "Ge12": [-2.35, -0.6, 1.71], "Si15": [0.61, 2.02, 1.62], "O194": [-0.08, -0.33, -2.85], "Si138": [0.04, -1.9, -2.45], "H109": [-2.41, 1.98, -0.25], "O111": [-0.09, 3.03, 0.53], "Ge20": [-0.91, 0.85, 3.11], "Ge3": [-3.48, 1.03, 0.28], "Si126": [2.84, -1.75, -1.56], "Ge16": [3.28, -0.39, 1.98], "O210": [0.07, 2.15, -3.79], "Si125": [0.04, 0.57, -4.2], "Ge21": [1.92, -1.99, 3.23], "O157": [3.51, -2.61, -0.36], "O191": [-0.14, 4.13, -1.97], "Si4": [-0.18, 4.39, -0.34], "O211": [-4.69, -0.83, -2.5], "O110": [-1.61, 4.98, 0.18], "Ge5": [1.55, -5.23, 0.31], "O207": [4.51, 3.64, -0.82], "Si136": [5.23, 2.84, -2.01], "O170": [4.5, 3.35, -3.36], "Si8": [5.05, 4.09, 0.64]}}, "other_routes_in_r²SCAN": ["Its top lies 0.00 eV over the given one's, and in it Si7–H216 also forms and Si7–N213 doesn't change as named."], "run_times": ["r²SCAN relaxation in our DFT code (212 atoms): 55 s on 16 vCPUs (AMD EPYC).", "r²SCAN single point with a search for lower states in our DFT code, 4 runs (212 to 216 atoms): 140 to 322 s each on 16 vCPUs (AMD EPYC, Intel Xeon, Intel Xeon 6975P-C).", "sketches of the reaction's routes from a model of springs: 5 s on 2 vCPUs (AMD EPYC).", "searches for saddles and their ends with a learned potential, and not DFT (216 atoms): 107 s on one shared H100.", "r²SCAN single point in our DFT code, 6 runs (216 atoms): 50 to 145 s each on 16 vCPUs (AMD EPYC, AMD EPYC 9755, Intel Xeon).", "r²SCAN relaxation of a reaction's end in our DFT code, 14 runs (216 atoms): 142 to 741 s each on 16 vCPUs (AMD EPYC, AMD EPYC 9755, Intel Xeon, Intel Xeon 6975P-C).", "search of the reaction's routes with the learned potential PET-MAD (216 atoms): 845 s on 16 vCPUs (Intel Xeon).", "r²SCAN elastic band in our DFT code, 2 runs (216 atoms): 1,443 to 2,762 s each on 16 vCPUs (Intel Xeon 6975P-C, Intel Xeon Platinum 8488C).", "HSE06 relaxation in our DFT code (212 atoms): 328 s on 16 vCPUs (AMD EPYC).", "HSE06 single point with a search for lower states in our DFT code (212 atoms): 38 s on one H200.", "HSE06 relaxation of a reaction's end in our DFT code, 2 runs (216 atoms): 17 s each on one H100.", "HSE06 elastic band in our DFT code (216 atoms): 118 s on one H100.", "HSE06 single point with a search for lower states in our DFT code, 3 runs (216 atoms): 38 to 40 s each on one H100.", "HISS single point with a search for lower states in our DFT code, 4 runs (212 to 216 atoms): 54 to 64 s each on one H100.", "RPBE single point with a search for lower states in our DFT code, 4 runs (212 to 216 atoms): 89 to 300 s each on 16 vCPUs (AMD EPYC, Intel Xeon).", "r²SCAN+rVV10 single point with a search for lower states in our DFT code, 4 runs (212 to 216 atoms): 110 to 289 s each on 16 vCPUs (AMD EPYC, Intel Xeon).", "r²SCAN displacements of hydrogen in our DFT code, 3 runs (216 atoms): 203 to 314 s each on 16 vCPUs (AMD EPYC, Intel Xeon)."]}